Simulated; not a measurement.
{"formula": "CsAcS2", "space_group": "R-3m", "property": "band gap under pressure", "method": {"name": "r²SCAN+rVV10, from cells of slightly less and more volume with the shape and atoms relaxed, at 0 K", "program": "dft", "known_error": "In our tests of r²SCAN on nine mostly stiff crystals without moments, the gap's dE/d ln V was on average 1.0 eV from the measured one and its dE/dP 7 meV per GPa, though a soft crystal's error per GPa can be many times that."}, "notes": ["The slopes leave out spin–orbit coupling, which can change them.", "The remaining notes are on the crystal's structure and ground state.", "The gap in r²SCAN+rVV10 is typically 20 to 30% too narrow, by our tests."], "structure": {"cell": {"a": 4.453, "c": 24.172}, "sites": [["Cs", "3a", 0, 0, 0], ["Ac", "3b", 0, 0, 0.5], ["S", "6c", 0, 0, 0.2316]], "relaxed_in": "r²SCAN+rVV10", "starting_structure": "a calculated one from the Open Quantum Materials Database"}, "values": {"gap_slope_with_pressure_meV_per_GPa": -37.4, "gap_slope_with_log_volume_eV": 1.43, "least_direct_gap_slope_with_log_volume_eV": 2.02, "hydrostatic_bulk_modulus_GPa": 38.4}, "ground_state": {"method": "r²SCAN+rVV10", "program": "dft", "energy_above_hull_meV_per_atom": 0, "band_gap_eV": 2.95, "band_gap_with_spin_orbit_eV": 2.9, "magnetic_order": "none"}, "notes_on_the_results": {"notes": ["With 2% less and more volume (steps of 0.02 in ln V), and the shape and atoms relaxed, the pressure changes by +0.81 and −0.73 GPa, which is a bulk modulus of 38.4 GPa. Each 1% of volume changes a by 0.30% and c by 0.39%.", "The r²SCAN+rVV10 gap changes by −30 meV when squeezed and by +27 meV when stretched, so dE/d ln V is 1.43 eV and dE/dP is −37.4 meV per GPa.", "The least direct gap changes by −42 meV when squeezed and by +39 meV when stretched, so its dE/d ln V is 2.02 eV and its dE/dP is −52.5 meV per GPa."]}, "run_times": {"this_property": ["r²SCAN+rVV10 relaxation in a fixed cell, 5 runs (4 atoms, 338 k-points): from 26 s (1 step) to 55 s (3 steps) on 4 vCPUs (Intel Xeon), summing to 3.5 min.", "r²SCAN+rVV10 single point with band energies, 3 runs (4 atoms, bands at 42 k-points): from 11 s (75 k-points) to 17 s (64 k-points) on 4 vCPUs (Intel Xeon), summing to 40 s.", "Together these used 17 vCPU-minutes."]}}